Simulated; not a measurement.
{"formula": "LiNb6Cl19", "space_group": "Pmma", "property": "point defect", "of": {"defect": "Cl vacancy", "site": ["Cl", "2f", 0.25, 0.5, 0.5806]}, "method": {"name": "DD-RSH-CAM supercell at one k-point, with the atoms held where r²SCAN+rVV10 left them after a search in PBEsol, and corrected for its size", "program": "VASP 6.6.1, with our DFT code for the band gap and the permittivities, and pydefect 0.10.1 for the correction", "known_error": "Seven anion vacancies' levels were 0.2 eV from measured ones on average."}, "notes": ["Charges from +3 to −1 were calculated, in a supercell of 104 atoms whose images lie 9.3 Å apart. There, at one mean-value k-point, away from Γ, VASP relaxed twelve defect structures with PBEsol, and then, with r²SCAN+rVV10, the best at each charge that the defect held. A relaxation stops, often at its first step in the second functional, once it is predicted to gain under 4 meV more in the first or 8 meV in the second, and that gain is counted. One that runs out of steps may have up to 50 meV left. The size correction (after Kumagai and Oba) uses a static permittivity of 4.1 to 7.5 by axis. Of three sites it is on the one that is lowest at a charge of +1, by 0.77 and 1.18 eV in PBEsol. Its other charges were started only there, and on another site its levels may differ. Of the eight sites that Cl has, only three were calculated.", "VASP then ran DD-RSH-CAM on three of the defect's structures and on the perfect cell, with the atoms held. Those are the states that were stable in r²SCAN or might become so, and the hybrid hasn't tested any other charge. The valence-band top is the perfect cell's highest level, moved by r²SCAN's step from its k-point to the true top, and the gap of 2.6 eV is DD-RSH-CAM's by our DFT code. DD-RSH-CAM's share of exact exchange falls from 100% at short range to 22% at long range, which is the inverse of the crystal's electronic permittivity, and is half way between at 0.4 Å. Where a band edge is made of d levels whose shell isn't full, DD-RSH-CAM's gap can be far too wide: by 1 to 3 eV in the monoxides from MnO to NiO (Liu et al., 2020, J. Phys.: Condens. Matter 32, 015502). In our tests it is 0.7 eV too wide in TiO₂, whose shell is empty, and in LiCoO₂, whose cobalt has no moment, it is 6.5 eV where HSE06 gives 4.2.", "The exact exchange is cut off at 8.3 Å, the radius of a sphere of the supercell's volume, but the nearest images lie only 9.3 Å apart. A bond's or an ion's electrons spread over an Å or two, so they partly exchange with their own copies, which lowers the valence band, and can put a level in DD-RSH-CAM too high in the gap by perhaps 0.2 eV."], "caution": "Some of these results are doubtful; see the notes after them.", "values": {"stable_charges": null, "transition_levels": null}, "structure": {"cell": {"a": 28.051, "b": 6.772, "c": 6.411}, "sites": [["Li", "2a", 0, 0, 0], ["Nb", "4j", 0.1893, 0.5, 0.2832], ["Nb", "8l", 0.1057, 0.2879, 0.1561], ["Cl", "2f", 0.25, 0.5, 0.5806], ["Cl", "4i", 0.0557, 0, 0.3099], ["Cl", "4i", 0.1534, 0, 0.0119], ["Cl", "4j", 0.0505, 0.5, 0.3373], ["Cl", "4j", 0.1547, 0.5, 0.9345], ["Cl", "4k", 0.25, 0.2619, 0.1356], ["Cl", "8l", 0.0552, 0.2539, 0.8573], ["Cl", "8l", 0.1507, 0.2456, 0.4795]], "relaxed_in": "r²SCAN+rVV10", "starting_structure": "a measured one from the Crystallography Open Database"}, "ground_state": {"method": "r²SCAN+rVV10", "program": "our DFT code", "energy_above_hull_meV_per_atom": 0, "magnetic_order": "none"}, "notes_on_the_results": {"notes": ["Its levels in DD-RSH-CAM aren't settled, since not every run finished soundly.", "Counting from the valence-band top, the study from r²SCAN+rVV10's energies, in HSE06's gap of 1.7 eV, has (+1/0) at 0.95 eV; (0/−1) at 1.41 eV. That puts (+1/0) 0.73 eV and (0/−1) 0.27 eV below HSE06's conduction-band bottom. Not all of that study's levels are settled.", "These further numbers aren't settled. By DD-RSH-CAM's own states, at +1 and 0, (+1/0) lies 0.81 eV below the conduction-band bottom.", "The remaining notes are on the crystal's structure and ground state.", "At its size, the gap in r²SCAN+rVV10 is typically 20 to 40% too narrow, by our tests, and can be under half the real one."]}, "run_times": {"this_property": ["Our DFT code, r²SCAN DFPT permittivity and Born charges with their ground state (52 atoms, 24 k-points, further k-points of its own for the field's response): 2.6 min on 16 vCPUs (Intel Xeon 6975P-C).", "Our DFT code, RPA@r²SCAN dielectric matrix at one q-point with its ground state (52 atoms, 2 k-points, 5,080 empty bands, 100 eV screening cutoff): 30 min on 16 vCPUs (Intel Xeon).", "Our DFT code, DD-RSH-CAM single point (52 atoms, 9 k-points): 6.4 min on 32 vCPUs (Intel Xeon).", "Our DFT code, DD-RSH-CAM's screened stand-in single point with band energies (52 atoms, 9 k-points, bands at 2 k-points): 11 min on 32 vCPUs (Intel Xeon).", "Our DFT code, r²SCAN single point, 2 runs (52 atoms): 12 s (12 k-points) and 36 s (32 k-points) on 16 vCPUs (AMD EPYC).", "Our DFT code, r²SCAN single point with band energies, 4 runs (52 atoms): from 22 s (25 k-points, bands at 4 k-points) to 43 s (24 k-points, bands at 62 k-points) on 16 vCPUs, summing to 2.3 min.", "Our DFT code, HSE06 single point with band energies (52 atoms, 9 k-points, bands at 2 k-points): 10 min on 32 vCPUs (Intel Xeon).", "Our DFT code, r²SCAN DFPT Γ-point phonons, permittivity and Born charges with their ground state (52 atoms, 24 k-points, further k-points of its own for the field's response): 15 min on 16 vCPUs (Intel Xeon).", "pydefect, finite-size charge corrections, 13 runs: 2 to 4 s each on 4 vCPUs, summing to 40 s.", "Its runs, timed or not, include those on the perfect crystal, and the semilocal search for the defect's structures."]}}